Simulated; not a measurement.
{"series": "surface segregation, as the cover changes (dopant: As; crystal: Ge; face: (110))", "what_changes": "the cover", "about": "These values are gathered from the members' own records, and the series may have further members that aren't given here. A pair of members is compared in the methods that have both. The methods disagree on it if two put it in opposite orders, each by more than any stated margin, and it's otherwise too close to tell if one is within that margin. Signs are counted likewise. A percentage is null where the mean size is within the margin. Agreement between methods doesn't show that they're right.", "quantities": [{"quantity": "the segregation energy from a deep layer to the lowest site in the outermost layer of the atoms that it replaces, with any cover left in place, in eV", "methods_and_checks": ["Plane-wave PAW DFT on slabs in the DFT code, with no zero-point terms. The structures were relaxed with r²SCAN+rVV10, and any other method is a single point on those. This sort of step missed our check against measurements. Against 6 measured segregation enthalpies on Si(001) and Ge(001), r²SCAN+rVV10 was off by 0.29 eV on average (53% of their mean size), and too low in 4. On the same structures the error was 0.30 eV (53%) in HSE06-D3(BJ), 0.26 eV (47%) in rev-vdW-DF2, 0.28 eV (51%) in RPBE. Of 9 differences over 0.3 eV between those cases, r²SCAN+rVV10 had the right sign in 8, and was off by 0.39 eV (72%) on average. The references are all one laboratory's, from growth that may not have reached equilibrium, and no compound was checked. RPBE has no dispersion term, so can put a state that dispersion binds, as it does a large adsorbed molecule, far too high. The methods' agreement is therefore also counted without it. "], "members": [{"member": "Cl", "note": "Its own record lists a doubt.", "r²SCAN+rVV10": -0.2, "HSE06-D3(BJ)": -0.2, "rev-vdW-DF2": -0.15, "RPBE": -0.2}, {"member": "H", "r²SCAN+rVV10": 0.23, "HSE06-D3(BJ)": 0.21, "rev-vdW-DF2": 0.3, "RPBE": 0.34}], "agreement": {"margin": 0.03, "all methods but RPBE": {"on_each_member's_sign": {"agree": 2, "disagree": 0}, "on_each_pair's_order": {"agree": 1, "disagree": 0}}, "all methods": {"on_each_member's_sign": {"agree": 2, "disagree": 0}, "on_each_pair's_order": {"agree": 1, "disagree": 0}}, "HSE06-D3(BJ) against r²SCAN+rVV10": {"on_each_member's_sign": {"agree": 2, "disagree": 0}, "on_each_pair's_order": {"agree": 1, "disagree": 0}, "mean_difference": -0.01, "mean_absolute_difference_as_percent_of_the_mean_size": 4.7, "mean_absolute_difference_in_changes_between_members_as_percent_of_their_mean_size": 4.7}, "rev-vdW-DF2 against r²SCAN+rVV10": {"on_each_member's_sign": {"agree": 2, "disagree": 0}, "on_each_pair's_order": {"agree": 1, "disagree": 0}, "mean_difference": 0.06, "mean_absolute_difference_as_percent_of_the_mean_size": 27.9, "mean_absolute_difference_in_changes_between_members_as_percent_of_their_mean_size": 4.7}, "RPBE against r²SCAN+rVV10": {"on_each_member's_sign": {"agree": 2, "disagree": 0}, "on_each_pair's_order": {"agree": 1, "disagree": 0}, "mean_difference": 0.055, "mean_absolute_difference_as_percent_of_the_mean_size": 25.6, "mean_absolute_difference_in_changes_between_members_as_percent_of_their_mean_size": 25.6}}}, {"quantity": "the segregation energy from a deep layer to the lowest site in the second outermost layer of the atoms that it replaces, with any cover left in place, in eV", "methods_and_checks": ["Plane-wave PAW DFT on slabs in the DFT code, with no zero-point terms. The structures were relaxed with r²SCAN+rVV10, and any other method is a single point on those. This sort of step missed our check against measurements. Against 6 measured segregation enthalpies on Si(001) and Ge(001), r²SCAN+rVV10 was off by 0.29 eV on average (53% of their mean size), and too low in 4. On the same structures the error was 0.30 eV (53%) in HSE06-D3(BJ), 0.26 eV (47%) in rev-vdW-DF2, 0.28 eV (51%) in RPBE. Of 9 differences over 0.3 eV between those cases, r²SCAN+rVV10 had the right sign in 8, and was off by 0.39 eV (72%) on average. The references are all one laboratory's, from growth that may not have reached equilibrium, and no compound was checked. RPBE has no dispersion term, so can put a state that dispersion binds, as it does a large adsorbed molecule, far too high. The methods' agreement is therefore also counted without it. "], "members": [{"member": "Cl", "note": "Its own record lists a doubt. The program warned of one of its states in HSE06-D3(BJ).", "r²SCAN+rVV10": -0.06, "HSE06-D3(BJ)": 0.0, "rev-vdW-DF2": -0.16, "RPBE": -0.15}, {"member": "H", "r²SCAN+rVV10": 0.09, "HSE06-D3(BJ)": 0.08, "rev-vdW-DF2": 0.09, "RPBE": 0.1}], "agreement": {"margin": 0.03, "all methods but RPBE": {"on_each_member's_sign": {"agree": 1, "disagree": 0, "too_close_to_tell": 1}, "on_each_pair's_order": {"agree": 1, "disagree": 0}}, "all methods": {"on_each_member's_sign": {"agree": 1, "disagree": 0, "too_close_to_tell": 1}, "on_each_pair's_order": {"agree": 1, "disagree": 0}}, "HSE06-D3(BJ) against r²SCAN+rVV10": {"on_each_member's_sign": {"agree": 1, "disagree": 0, "too_close_to_tell": 1}, "on_each_pair's_order": {"agree": 1, "disagree": 0}, "mean_difference": 0.025, "mean_absolute_difference_as_percent_of_the_mean_size": 46.7, "mean_absolute_difference_in_changes_between_members_as_percent_of_their_mean_size": 46.7}, "rev-vdW-DF2 against r²SCAN+rVV10": {"on_each_member's_sign": {"agree": 2, "disagree": 0}, "on_each_pair's_order": {"agree": 1, "disagree": 0}, "mean_difference": -0.05, "mean_absolute_difference_as_percent_of_the_mean_size": 66.7, "mean_absolute_difference_in_changes_between_members_as_percent_of_their_mean_size": 66.7}, "RPBE against r²SCAN+rVV10": {"on_each_member's_sign": {"agree": 2, "disagree": 0}, "on_each_pair's_order": {"agree": 1, "disagree": 0}, "mean_difference": -0.04, "mean_absolute_difference_as_percent_of_the_mean_size": 66.7, "mean_absolute_difference_in_changes_between_members_as_percent_of_their_mean_size": 66.7}}}, {"quantity": "the segregation energy from a deep layer to a bare top site, whose covering atom goes to the gas as half a molecule, in eV", "methods_and_checks": ["Plane-wave PAW DFT on slabs in the DFT code, with no zero-point terms. The structures were relaxed with r²SCAN+rVV10, and any other method is a single point on those. This sort of step missed our check against measurements. Against 6 measured segregation enthalpies on Si(001) and Ge(001), r²SCAN+rVV10 was off by 0.29 eV on average (53% of their mean size), and too low in 4. On the same structures the error was 0.30 eV (53%) in HSE06-D3(BJ), 0.26 eV (47%) in rev-vdW-DF2, 0.28 eV (51%) in RPBE. Of 9 differences over 0.3 eV between those cases, r²SCAN+rVV10 had the right sign in 8, and was off by 0.39 eV (72%) on average. The references are all one laboratory's, from growth that may not have reached equilibrium, and no compound was checked. RPBE has no dispersion term, so can put a state that dispersion binds, as it does a large adsorbed molecule, far too high. The methods' agreement is therefore also counted without it. "], "members": [{"member": "Cl", "note": "Its own record lists a doubt.", "r²SCAN+rVV10": -0.14, "HSE06-D3(BJ)": -0.31, "rev-vdW-DF2": -0.06, "RPBE": -0.55}, {"member": "H", "r²SCAN+rVV10": -1.24, "HSE06-D3(BJ)": -1.28, "rev-vdW-DF2": -1.1, "RPBE": -1.21}], "agreement": {"margin": 0.03, "all methods but RPBE": {"on_each_member's_sign": {"agree": 2, "disagree": 0}, "on_each_pair's_order": {"agree": 1, "disagree": 0}}, "all methods": {"on_each_member's_sign": {"agree": 2, "disagree": 0}, "on_each_pair's_order": {"agree": 1, "disagree": 0}}, "HSE06-D3(BJ) against r²SCAN+rVV10": {"on_each_member's_sign": {"agree": 2, "disagree": 0}, "on_each_pair's_order": {"agree": 1, "disagree": 0}, "mean_difference": -0.105, "mean_absolute_difference_as_percent_of_the_mean_size": 15.2, "mean_absolute_difference_in_changes_between_members_as_percent_of_their_mean_size": 11.8}, "rev-vdW-DF2 against r²SCAN+rVV10": {"on_each_member's_sign": {"agree": 2, "disagree": 0}, "on_each_pair's_order": {"agree": 1, "disagree": 0}, "mean_difference": 0.11, "mean_absolute_difference_as_percent_of_the_mean_size": 15.9, "mean_absolute_difference_in_changes_between_members_as_percent_of_their_mean_size": 5.5}, "RPBE against r²SCAN+rVV10": {"on_each_member's_sign": {"agree": 2, "disagree": 0}, "on_each_pair's_order": {"agree": 1, "disagree": 0}, "mean_difference": -0.19, "mean_absolute_difference_as_percent_of_the_mean_size": 31.9, "mean_absolute_difference_in_changes_between_members_as_percent_of_their_mean_size": 40.0}}}]}